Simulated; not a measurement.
{"formula": "PbBOF3", "space_group": "P2_1/c", "property": "spin–orbit splittings at the band edges", "method": {"name": "r²SCAN with spin–orbit coupling", "program": "dft", "known_error": "In our tests on 11 semiconductors with no atom heavier than tellurium, r²SCAN's split-off energies were typically 5% under the measured ones (in Carrier and Wei, arXiv:cond-mat/0403409), while its gaps are usually too narrow, and its spin splittings have had only one test against measurement (Sakano et al., arXiv:1205.3005)."}, "notes": ["The bands, and so the gap, were made self-consistent with spin–orbit coupling, with no atom moved.", "The crystal has an inversion, which with time reversal keeps every level twofold, so no band's spins are split.", "Coordinates of k are in the reciprocal axes of the conventional cell.", "The remaining notes are on the crystal's structure and ground state.", "The gap of a halide in r²SCAN+rVV10 is typically 25 to 35% too narrow, by our tests.", "With spin–orbit coupling a gap in r²SCAN+rVV10 is usually too narrow, so it needn't be nearer the real one than the gap without."], "values": {"r²SCAN_gap_without_the_coupling_eV": 5.39, "r²SCAN_gap_with_the_coupling_eV": 4.89, "valence_top_at": "near k = (0.33, 0, 0.25)", "conduction_bottom_at": "Γ", "valence_spin_splitting_meV": 0, "valence_spin_splitting_coefficient_α_eV_Å": 0, "conduction_spin_splitting_meV": 0, "conduction_spin_splitting_coefficient_α_eV_Å": 0}, "structure": {"cell": {"a": 4.435, "b": 14.472, "c": 4.359, "beta": 91.77}, "sites": [["Pb", "4e", 0.2063, 0.0913, 0.2546], ["B", "4e", 0.2902, 0.708, 0.6833], ["O", "4e", 0.2045, 0.7151, 0.3661], ["F", "4e", 0.1688, 0.6222, 0.791], ["F", "4e", 0.2497, 0.5034, 0.2719], ["F", "4e", 0.3856, 0.1947, 0.7809]], "relaxed_in": "r²SCAN+rVV10", "starting_structure": "a guess, made by putting other elements into another crystal's structure, and relaxing or resizing it with learned potentials"}, "ground_state": {"method": "r²SCAN+rVV10", "program": "dft", "energy_above_hull_meV_per_atom": 0, "magnetic_order": "none"}, "notes_on_the_results": {"notes": ["Without the coupling, neither edge is a threefold level that lies clear of the other bands, so no split-off energy is given."]}, "run_times": {"this_property": ["r²SCAN single point (24 atoms, 32 k-points): 28 s on 4 vCPUs (Intel Xeon).", "r²SCAN single point (24 atoms, 140 k-points): 48 s on 16 vCPUs (Intel Xeon).", "r²SCAN single point with band energies (24 atoms, 32 k-points, bands at 100 k-points): 14 s on 16 vCPUs (Intel Xeon).", "r²SCAN single point with band energies, 2 runs (24 atoms, 32 k-points): 22 s (bands at 21 k-points) and 32 s (bands at 10 k-points) on 4 vCPUs (Intel Xeon).", "r²SCAN+SOC single point with band energies (24 atoms, 32 k-points, with a search for the band edges over many further k-points): 25 s on 16 vCPUs (Intel Xeon).", "Together these used 29 vCPU-minutes."]}}